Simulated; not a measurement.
{"formula": "GaTe", "space_group": "C2/m", "property": "point defect", "of": {"defect": "Te vacancy", "site": ["Te", "4i", 0.3395, 0, 0.3249]}, "method": {"name": "DD-RSH-CAM supercell at one k-point, with the atoms held where r²SCAN+rVV10 left them after a search in PBEsol, and corrected for its size", "program": "VASP 6.6.1, with our DFT code for the band gap and the permittivities, and pydefect 0.10.1 for the correction", "known_error": "Seven anion vacancies' levels were 0.2 eV from measured ones on average."}, "notes": ["Charges from +2 to −4 were calculated, in a supercell of 48 atoms whose images lie 10.7 Å apart. There, at one mean-value k-point, away from Γ, VASP relaxed 23 defect structures with PBEsol, and then, with r²SCAN+rVV10, the best at each charge that the defect held. A relaxation stops, often at its first step in the second functional, once it is predicted to gain under 4 meV more in the first or 8 meV in the second, and that gain is counted. One that runs out of steps may have up to 50 meV left. The size correction (after Kumagai and Oba) uses a static permittivity of 7.7 to 12.3 by axis. Of three sites it is on the one that is lowest at a charge of 0, by 0.05 and 0.07 eV in PBEsol. Its other charges were started only there, and on another site its levels may differ.", "VASP then ran DD-RSH-CAM on six of the defect's structures and on the perfect cell, with the atoms held. Those are the states that were stable in r²SCAN or might become so, and the hybrid hasn't tested any other charge. The valence-band top is the perfect cell's highest level, moved by r²SCAN's step from its k-point to the true top, and the gap of 1.9 eV is DD-RSH-CAM's by our DFT code. These values leave out spin–orbit coupling, which narrows the ground state's gap by 0.05 eV. DD-RSH-CAM's share of exact exchange falls from 100% at short range to 12% at long range, which is the inverse of the crystal's electronic permittivity, and is half way between at 0.4 Å.", "Only the nearest neighbours are listed, so longer bonds may be left out.", "The remaining notes are on the crystal's structure and ground state.", "The gap in r²SCAN+rVV10 is typically 20 to 30% too narrow, by our tests."], "caution": "Some of these results are doubtful; see the notes after them.", "structure": {"cell": {"a": 17.595, "b": 4.084, "c": 10.543, "beta": 105.3}, "sites": [["Ga", "4i", 0.0629, 0, 0.0824], ["Ga", "4i", 0.2604, 0, 0.6986], ["Ga", "4i", 0.3623, 0, 0.583], ["Te", "4i", 0.0409, 0, 0.3253], ["Te", "4i", 0.3395, 0, 0.3249], ["Te", "4i", 0.345, 0, 0.9482]], "relaxed_in": "r²SCAN+rVV10", "starting_structure": "a measured one from the Crystallography Open Database"}, "values": {"host_band_gap_eV": 1.88, "stable_charges": [2, 0, -1, -2], "transition_levels": [{"charges": "+2/0", "above_valence_band_eV": 0.13, "below_conduction_band_eV": 1.75}, {"charges": "0/-1", "above_valence_band_eV": 1.04, "below_conduction_band_eV": 0.85}, {"charges": "-1/-2", "above_valence_band_eV": 1.31, "below_conduction_band_eV": 0.57}]}, "ground_state": {"method": "r²SCAN+rVV10", "program": "our DFT code", "energy_above_hull_meV_per_atom": 0, "magnetic_order": "none"}, "notes_on_the_results": {"notes": ["As the Fermi level rises through the gap, the defect's charge goes from +2 to 0, then −1, then −2. (+2/0) lies 0.13 eV above the valence-band top and 1.75 eV below the conduction-band bottom. It takes more than one electron at once (negative U), and there the charge +1 lies at most 0.13 eV higher (as 0 with a free hole). (0/−1) lies 1.04 eV above the valence-band top and 0.85 eV below the conduction-band bottom. (−1/−2) lies 1.31 eV above the valence-band top and 0.57 eV below the conduction-band bottom.", "Counting from the valence-band top, the study from r²SCAN+rVV10's energies, in HSE06's gap of 1.7 eV, has (0/−1) at 0.77 eV; (−1/−2) at 1.03 eV. That puts (0/−1) 0.91 eV and (−1/−2) 0.65 eV below HSE06's conduction-band bottom.", "At a charge of 0, its 3 nearest Ga (at first 2.66 Å away) move by 0.1 to 0.4 Å inwards. At a charge of −1, with one unpaired electron and 48% of the atoms' spin on three Ga and one Te, its 3 nearest Ga (at first 2.66 Å away) move by 0.2 to 0.6 Å inwards. At a charge of −2, one Ga atom nearby moves 1.1 Å towards the site, and then has 3 Ga at 2.49 to 2.64 Å and 1 Te at 3.01 Å, while one other Ga atom moves 0.6 Å towards the site. At a charge of +2, its 3 nearest Ga (at first 2.66 Å away) move about 0.5 Å outwards.", "That near the valence-band top, and at so high a charge, (+2/0) may not lie in the gap at all, given the error of the correction for the cell's size."]}, "run_times": {"this_property": ["Our DFT code, r²SCAN DFPT permittivity and Born charges with their ground state (12 atoms, 60 k-points, further k-points of its own for the field's response): 92 s on 16 vCPUs (AMD EPYC).", "Our DFT code, RPA@r²SCAN dielectric matrix at one q-point with its ground state (12 atoms, 3 k-points, 1,524 empty bands, 150 eV screening cutoff): 43 s on 16 vCPUs (AMD EPYC).", "Our DFT code, DD-RSH-CAM single point (12 atoms, 60 k-points): 2.8 min on 32 vCPUs (AMD EPYC).", "Our DFT code, DD-RSH-CAM's screened stand-in single point with band energies (12 atoms, 60 k-points, bands at 5 k-points): 3.8 min on 32 vCPUs (AMD EPYC).", "Our DFT code, r²SCAN single point, 2 runs (12 atoms): 7 s (36 k-points) and 12 s (120 k-points) on 4 vCPUs (AMD EPYC).", "Our DFT code, r²SCAN single point with band energies (12 atoms, 36 k-points, bands at 63 k-points): 13 s on 16 vCPUs (AMD EPYC).", "Our DFT code, r²SCAN single point with band energies, 4 runs (12 atoms): from 7 s (36 k-points, bands at 11 k-points) to 15 s (60 k-points, bands at 4 k-points) on 4 vCPUs (AMD EPYC), summing to 44 s.", "Our DFT code, HSE06 single point with band energies (12 atoms, 60 k-points, bands at 5 k-points): 2.7 min on 32 vCPUs (AMD EPYC).", "Our DFT code, r²SCAN DFPT Γ-point phonons, permittivity and Born charges with their ground state (12 atoms, 60 k-points, further k-points of its own for the field's response): 3.0 min on 16 vCPUs (AMD EPYC).", "pydefect, finite-size charge corrections, 28 runs: 1 to 4 s each on 4 vCPUs, summing to 70 s.", "Its runs, timed or not, include those on the perfect crystal, and the semilocal search for the defect's structures."]}}